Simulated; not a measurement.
{"formula": "TlPbVO5", "space_group": "C2/c", "property": "relaxed structure and formation energy", "method": {"name": "r²SCAN", "program": "dft", "known_error": "On oxides and halides in our tests, it missed measured formation enthalpies by 0.07 eV per atom and volumes by 1% on average. Its competing phases and elements may have used any of our builds. Put on one zero, their energies agreed within 0.13 meV per atom in nine of ten, but about one magnetic run in fifty ended in another state."}, "notes": ["A learned potential took the relaxation's first steps, and DFT finished it. No distortion of lower symmetry was looked for, except any that an order of spins or orbitals brings, so the crystal may be unstable against one.", "The values with spin–orbit coupling rest on a further run, with no atom moved. All the others leave it out. In our tests on four compounds of Pb, formation energies lay 0.12 eV per atom below measured enthalpies on average without the coupling, and 0.03 below with it.", "The hull is built from a list of measured and predicted phases of these elements, in the same method. Most of those were relaxed by a learned potential and then loosely by DFT, which in a few left the potential's cell as it was.", "In our tests the cohesive energies of 22 transition metals missed by 0.4 eV per atom on average, and a compound carries its elements' errors in proportion.", "Without spin–orbit coupling, which lowers free atoms of Tl, Pb, Bi and Po, the cohesive energy is too high.", "A label such as O1 counts that element's sites, in the structure's order.", "The formation energy is relative to hcp Tl, fcc Pb, bcc V and O₂ molecules.", "Our list of phases has no other structure of this formula, so none was compared.", "In our tests on thirteen oxides of pentavalent V, the gap in r²SCAN was from 13% narrower than the measured one to 30% wider, and more often wider."], "values": {"formation_energy_eV_per_atom": -1.754, "energy_above_hull_meV_per_atom": 0, "cohesive_energy_eV_per_atom": 4.73, "band_gap_eV": 2.23, "gap_is_direct": false, "least_direct_gap_eV": 2.36, "density_g_per_cm3": 7.5, "volume_Å3_per_atom": 15.01, "magnetic_order": "none", "formation_energy_with_spin_orbit_eV_per_atom": -1.7, "band_gap_with_spin_orbit_eV": 2.2, "least_direct_gap_with_spin_orbit_eV": 2.31, "dimensions_of_bonding": 3, "is_polar": false, "nearest_neighbours_Å": {"V–O": 1.7, "Tl–O": 2.05, "Pb–O": 2.29}, "neighbours": {"Tl": "6 O (2 at 2.05, 2 at 2.37 and 2 at 2.42 Å, the nearest two 180° apart)", "Pb": "7 O (1 at 2.29 and 6 at 2.58 to 2.89 Å) [2 more O at 3.19 Å]", "V": "4 O (2 at 1.70 and 2 at 1.74 Å) [VO₄ tetrahedron]", "O1": "2 Tl at 2.05 Å (124° apart) and 1 Pb at 2.29 Å", "O2": "1 V at 1.74 Å, 1 Tl at 2.42 Å and 2 Pb at 2.58 and 2.74 Å", "O3": "1 V at 1.70 Å, 1 Tl at 2.37 Å (V–O–Tl 137°) and 1 Pb at 2.89 Å"}, "shortest_distances_of_other_pairs_Å": {"Pb–V": 3.56, "Tl–Tl": 3.63, "Tl–V": 3.68, "Tl–Pb": 3.71}, "lowest_mixture_of_other_formulas": [{"formula": "Pb2V2O7", "space_group": "P2_1/c", "share_of_atoms": 0.688, "formation_energy_eV_per_atom": -2.194, "structure_is_from": "the Materials Project"}, {"formula": "Tl2O3", "space_group": "Ia-3", "share_of_atoms": 0.312, "formation_energy_eV_per_atom": -0.783, "structure_is_from": "the Materials Project"}], "energy_above_that_mixture_meV_per_atom": -1}, "structure": {"cell": {"a": 7.191, "b": 9.999, "c": 7.254, "beta": 112.95}, "sites": [["Tl", "4a", 0, 0, 0], ["Pb", "4e", 0, 0.3241, 0.25], ["V", "4e", 0, 0.6797, 0.25], ["O", "4e", 0, 0.0956, 0.25], ["O", "8f", 0.1171, 0.2215, 0.6288], ["O", "8f", 0.1669, 0.4213, 0.9246]], "relaxed_in": "r²SCAN", "before_relaxation": {"source": "a calculated one from the Alexandria database", "space_group": "C2/c", "cell": {"a": 7.318, "b": 10.099, "c": 7.393, "beta": 112.88}, "sites": [["Tl", "4a", 0, 0, 0], ["Pb", "4e", 0, 0.3229, 0.25], ["V", "4e", 0, 0.6784, 0.25], ["O", "4e", 0, 0.0949, 0.25], ["O", "8f", 0.1165, 0.2218, 0.6278], ["O", "8f", 0.1671, 0.4243, 0.923]]}}, "notes_on_the_results": {"notes": ["Through its 6 O, Tl shares edges with 4 Pb, and corners with 2 Tl (Tl–O–Tl 124°) and 4 V. Through its 7 O, Pb shares edges with 4 Tl, 2 Pb and 1 V, and corners with 4 V. Through its 4 O, V shares an edge with 1 Pb, and corners with 4 Tl and 4 Pb.", "No moments survive from a start with parallel spins.", "The band gap is indirect, from a point near k = (0.47, 0.04, −0.54) to the zone-boundary point k = (0, 1, 0). The least direct gap lies at the zone-boundary point k = (0, 1, 0). Here k is in the reciprocal axes of the conventional cell."]}, "run_times": {"relaxation_and_ground_state": ["The learned potential PET-OMat, first guess at the structure, which DFT may not use (16 atoms): 8 s on 4 vCPUs (Intel Xeon).", "r²SCAN single point, 2 runs (16 atoms): 8 s (30 k-points) and 12 s (45 k-points, spin-polarised) on 4 vCPUs.", "r²SCAN single point (16 atoms, 180 k-points): 15 s on 16 vCPUs (Intel Xeon).", "r²SCAN relaxation (16 atoms, 45 k-points, 7 steps): 6 s on 16 vCPUs (Intel Xeon).", "r²SCAN single point with band energies (16 atoms, 45 k-points, bands at 76 k-points): 6 s on 16 vCPUs (Intel Xeon).", "r²SCAN single point with band energies, 2 runs (16 atoms, 45 k-points): 9 s (bands at 15 k-points) and 12 s (bands at 20 k-points) on 4 vCPUs (Intel Xeon).", "r²SCAN+SOC single point with band energies (16 atoms, 30 k-points, bands at 11 k-points): 13 s on 16 vCPUs (Intel Xeon).", "Together these used 14 vCPU-minutes."]}}